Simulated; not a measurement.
{"formula": "Ag2TaSe4", "space_group": "P-42m", "property": "plasma frequency and Fermi velocity", "method": {"name": "r²SCAN+rVV10", "program": "The DFT code and BoltzTraP2 26.3.1", "known_error": "In our tests on 28 metals, its plasma frequencies missed the measured ones by 13% in the median and were mostly too high, most of all in the magnets Fe and FeSn, at 1.7 and 2.6 times the measured."}, "notes": ["BoltzTraP2 interpolated the bands from 115 irreducible k-points. The sums over the Fermi surface are at 300 K, without spin–orbit coupling. The plasma frequency is Drude's, unscreened. All electrons are taken to have one mean free path λ, which isn't calculated. Correlations that make electrons heavier are left out."], "values": {"plasma_frequency_eV": 2.06, "rms_fermi_velocity_1e5_m_per_s": 2.41, "resistivity_times_mean_free_path_1e-16_ohm_m2": 29.9, "lowest_plasma_frequency_eV": 2.05, "highest_plasma_frequency_eV": 2.07, "resistivity_times_mean_free_path_along_best_axis_1e-16_ohm_m2": 27.0, "resistivity_times_mean_free_path_along_worst_axis_1e-16_ohm_m2": 31.6}, "structure": {"cell": {"a": 6.078, "c": 5.363}, "sites": [["Ag", "2e", 0.5, 0, 0], ["Ta", "1a", 0, 0, 0], ["Se", "4n", 0.225, 0.225, 0.273]], "relaxed_in": "r²SCAN+rVV10", "starting_structure": "a calculated one from the Alexandria database"}, "ground_state": {"method": "r²SCAN+rVV10", "program": "dft", "energy_above_hull_meV_per_atom": 121, "magnetic_order": "none"}, "notes_on_the_results": {"notes": ["The plasma frequency is 2.05 eV in the ab plane and 2.07 along c, with a root mean square of 2.06. On their own k-mesh, these sums have 0.79 states per eV and atom at the Fermi level.", "The resistivity times λ is 31.6 × 10⁻¹⁶ Ω m² in the ab plane and 27.0 along c, with a harmonic mean of 29.9."]}, "run_times": {"this_property": ["r²SCAN+rVV10 single point with band energies (7 atoms, 250 k-points, bands at 48 k-points): 29 s on 4 vCPUs (Intel Xeon).", "r²SCAN+rVV10 single point with band energies, 2 runs (7 atoms, 250 k-points): 10 s (bands at 115 k-points) and 12 s (bands at 320 k-points) on 16 vCPUs (AMD EPYC).", "BoltzTraP2, band interpolation and Boltzmann transport, 2 runs (7 atoms, 3 bands): 2 s (48 irreducible k-points) and 2 s (115 irreducible k-points) on 4 vCPUs (AMD EPYC).", "Together these used 8.1 vCPU-minutes."]}}